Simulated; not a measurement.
{"material": "SrGeO₃/Ba₀.₅Pb₀.₅GeO₃ on SrGeO₃(001)", "family": "junctions of perovskite oxides", "design": {"substrate": "SrGeO3", "face": "001", "first": "SrGeO3", "second": "Ba0.5Pb0.5GeO3"}, "method": "PAW at 520 eV. Each layer is relaxed in r²SCAN as a strained bulk crystal. Its band edges are those of a dielectric-dependent hybrid, which is PBE0 with its share of exact exchange set once to the inverse of the layer's electronic permittivity in r²SCAN. r²SCAN adds the shifts from a finer k-mesh and from spin–orbit coupling. The potentials at the atoms of an r²SCAN superlattice line up the two layers, whose middles are held while the interfaces relax, and the barriers are the mean of its two interfaces'.", "check_against_measurements": {"summary": "The barrier for holes was compared with five measured junctions (Schafranek et al., 2011; Treske et al., 2015; Baniecki et al., 2017; Kim et al., 2019; Hoffmann et al., 2026), which are too few for a verdict. Two of the five are photoemission values that their authors think 0.3 and 0.4 eV too small, and two more junctions were left out since laboratories disagree. Its mean error was 0.58 eV in a value, more than the measured values' mean size of 0.34 eV, and 0.43 eV in a change between two junctions, which beats predicting no change (0.73 eV) only through one of the five. Two barriers calculated as 1.1 eV were measured as 0.16 and 0.30 eV, and one calculated as −0.54 eV as 0.15 eV. HSE06, which hadn't been chosen beforehand, did better on the same five, with 0.37 eV in a value and 0.16 eV in a change. The barrier for electrons did worse than predicting no change, with a mean error of 1.2 eV on six junctions, whose values were derived from valence offsets and gaps, or from tunnelling fits that their authors call underestimates (Kim et al., 2017 and 2019; Cho et al., 2021). Alloys and the gaps are unchecked.", "properties": {"barrier for holes": {"bar": "missed, with too few cases, an error in a change of 0.43 eV, against a bar of 0.35 and 0.73 for predicting no change, and an error in a value of 0.58 eV, against a bar of 0.17", "least_change_taken_as_resolved": "0.75 eV"}}, "failed": {"barrier for electrons": "an error in a change of 0.83 eV, against a bar of 0.13 and 0.27 for predicting no change"}}, "no_result": "A layer has next to no gap in r²SCAN, so it has no permittivity to set the hybrid by.", "run_times": ["r²SCAN relaxation of a strained layer in the DFT code, 4 runs (20 atoms): 26 to 92 s each on 16 vCPUs (AMD EPYC, Intel Xeon).", "r²SCAN bands and permittivity of a strained layer in the DFT code (20 atoms): 44 s on 16 vCPUs (AMD EPYC).", "r²SCAN bands and permittivity of a strained layer in the DFT code, with no result: 22 s on 16 vCPUs (Intel Xeon).", "r²SCAN relaxation of the superlattice (120 atoms): 210 s on 16 vCPUs (Intel Xeon)."]}